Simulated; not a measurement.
{"formula": "PON9", "space_group": "P2_1/c", "property": "Bader charges", "method": {"name": "r²SCAN+rVV10, with Bader's analysis of the density", "program": "our DFT code", "known_error": "In our tests on over 100 crystals, our DFT code's and VASP's mean charges of an element differed by 0.01 e in the median, and by about 0.3 e at most, in perchlorates, where our DFT code's match a calculation with all the electrons."}, "notes": ["Sites are numbered by element in the order of the structure's list, and are given only where an element's atoms differ by 0.05 e or more.", "A Bader charge is not an oxidation state: in a salt it's usually smaller, and in an alloy it also counts how the atoms share the space.", "Our own script averages the atoms' charges, and gives any maximum of the density on a bond between two like atoms of a non-metal or metalloid to those atoms.", "The remaining notes are on the crystal's structure and ground state.", "In a crystal of molecules, the gap in r²SCAN+rVV10 was typically 35 to 45% narrower than by G₀W₀ in our tests."], "values": {"mean_charges_e": {"P": 3.66, "O": -1.49, "N": -0.24}, "charges_of_unlike_sites_e": {"N1": -0.75, "N2": -0.14, "N3": 0.16, "N4": -0.13, "N5": 0.17, "N6": -0.14, "N7": -0.75, "N8": -0.75, "N9": 0.17}, "mean_basin_volumes_Å3": {"P": 3.5, "O": 18.5, "N": 13.8}}, "structure": {"cell": {"a": 6.969, "b": 12.02, "c": 7.641, "beta": 111.58}, "sites": [["P", "4e", 0.156, 0.111, 0.1752], ["O", "4e", 0.0862, 0.1107, 0.9694], ["N", "4e", 0.0306, 0.6117, 0.235], ["N", "4e", 0.2125, 0.6116, 0.3408], ["N", "4e", 0.2223, 0.6451, 0.9312], ["N", "4e", 0.2564, 0.5695, 0.8611], ["N", "4e", 0.272, 0.1022, 0.6627], ["N", "4e", 0.2821, 0.1907, 0.7128], ["N", "4e", 0.3151, 0.0097, 0.2929], ["N", "4e", 0.3126, 0.216, 0.2841], ["N", "4e", 0.3835, 0.6123, 0.4232]], "relaxed_in": "r²SCAN+rVV10", "starting_structure": "a measured one from the Crystallography Open Database"}, "ground_state": {"method": "r²SCAN+rVV10", "program": "our DFT code", "energy_above_hull_meV_per_atom": 627, "magnetic_order": "none"}, "run_times": {"this_property": ["Our DFT code, r²SCAN+rVV10 single point with Bader charges (44 atoms, 72 k-points): 52 s on 16 vCPUs (Intel Xeon)."]}}